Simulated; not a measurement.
{"formula": "C15H14F2N2O", "space_group": "P2_12_12", "property": "refractive index and optical absorption", "method": {"name": "r²SCAN+rVV10 by independent particles, moved to HSE06's gap, without excitons, local fields, phonons or spin–orbit coupling", "program": "dft", "known_error": "In our tests on three crystals of molecules or rare-gas atoms the refractive index was 6 to 9% too high, partly because their relaxed cells are denser than the measured ones."}, "notes": ["The onsets rest on HSE06's gap, which is too narrow in such crystals, and leave out excitons, which lower a real edge and so take back much of that error, or reverse it. In our two tests, that gap lay 0.3 and 0.4 eV above the measured edge of absorption.", "Coordinates of k are in the reciprocal axes of the conventional cell.", "The remaining notes are on the crystal's structure and ground state.", "In a crystal of molecules, the gap in r²SCAN+rVV10 was typically 35 to 45% narrower than by G₀W₀ in our tests."], "caution": "The crystal's structure or ground state is in some doubt; see the notes after the results.", "structure": {"cell": {"a": 5.936, "b": 23.277, "c": 4.588}, "sites": [["C", "2a", 0, 0, 0.0333], ["C", "4c", 0.0677, 0.5958, 0.6452], ["C", "4c", 0.0711, 0.3018, 0.384], ["C", "4c", 0.1323, 0.6729, 0.3139], ["C", "4c", 0.1383, 0.3798, 0.7234], ["C", "4c", 0.2051, 0.6221, 0.4398], ["C", "4c", 0.2055, 0.3287, 0.5915], ["C", "4c", 0.2108, 0.9093, 0.0607], ["H", "4c", 0.1017, 0.9629, 0.4125], ["H", "4c", 0.121, 0.5557, 0.7439], ["H", "4c", 0.1255, 0.2629, 0.275], ["H", "4c", 0.0782, 0.8794, -0.0067], ["H", "4c", 0.1339, 0.8098, 0.3499], ["H", "4c", 0.1947, 0.4216, 0.1341], ["H", "4c", 0.1362, 0.1032, 0.6247], ["O", "2a", 0, 0, 0.7613], ["N", "4c", 0.1153, 0.9606, 0.1918], ["F", "4c", 0.2653, 0.6982, 0.1117]], "relaxed_in": "r²SCAN+rVV10", "starting_structure": "a measured one from the Crystallography Open Database"}, "values": {"refractive_index_at_long_wavelengths": 1.7, "electronic_permittivity": 2.89, "refractive_index_at_589_nm": 1.73, "refractive_index_at_589_nm_by_polarisation": {"along a": 1.75, "along b": 1.75, "along c": 1.7}, "birefringence_at_long_wavelengths": 0.044, "birefringence_at_589_nm": 0.05, "abbe_number": 29, "onset_of_direct_absorption_at_1_per_μm_eV": 5.07, "onset_above_band_gap_eV": 0.35, "onset_of_direct_absorption_at_10_per_μm_eV": 5.45, "direct_absorption_at_589_nm_per_μm": 0, "efficiency_of_an_ideal_solar_cell_0.5_μm_thick_by_direct_absorption_percent": 0.0}, "ground_state": {"method": "r²SCAN+rVV10", "program": "dft", "energy_above_hull_meV_per_atom": 231, "magnetic_order": "none"}, "notes_on_the_results": {"notes": ["Every transition is moved up by 1.04 eV, which makes the least direct gap 5.01 eV, as in HSE06. The band gap in HSE06 is 4.72 eV, and without phonons nothing is absorbed between the two.", "The transition across r²SCAN+rVV10's least direct gap, at a point near k = (0.46, 0.01, 0), is weak: its Kane energy 2|p|²/m is 0.11 eV, as a mean over polarisations (0.04 along a, 0.30 along b and 0.00 along c). Several states lie at each end, and the Kane energy is summed over those at one end. The first transition at that point whose mean Kane energy is 1 eV or more lies 0.49 eV higher.", "Some polarisation reaches 1 per μm at 5.01 eV, and at 5.43 eV all of them do, a spread of 0.42 eV. By axis, it is first reached at 5.43 eV along a, 5.01 eV along b and 5.32 eV along c.", "Up to 12 eV, the mean ε₂, smoothed by 0.1 eV, has peaks of 5.0 at 5.9 eV, 5.0 at 6.8 eV and 0.81 at 7.8 eV.", "The remaining notes are on the crystal's structure and ground state.", "The crystal's relaxation moved far from the starting structure.", "Its volume ends 7% smaller than in the measured structure from which it began. The calculation leaves out thermal and zero-point expansion."]}, "run_times": {"this_property": ["HSE06 single point with band energies (68 atoms, 12 k-points, bands at 9 k-points): 31 s on 16 vCPUs (AMD EPYC).", "r²SCAN+rVV10 single point with independent-particle optics (68 atoms, 24 k-points, 12-point k-mesh for the optics, 262 bands, k·p interpolation between the k-points): 59 s on 16 vCPUs (Intel Xeon).", "r²SCAN+rVV10 single point with independent-particle optics (68 atoms, 24 k-points, 1 k-point for the optics, 101 empty bands): 39 s on 16 vCPUs (Intel Xeon).", "Together these used 34 vCPU-minutes."]}}